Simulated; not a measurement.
{"formula": "Zn3Te2Se", "space_group": "Cc", "property": "point defect", "of": {"defect": "F on Se's site"}, "method": {"name": "HSE06 supercell at one k-point, with the atoms held where r²SCAN+rVV10 left them after a search in PBEsol, and corrected for its size", "program": "VASP 6.6.1, with our DFT code for the band gap and the permittivities, and pydefect 0.10.1 for the correction", "known_error": "Twenty donors' levels were 0.13 eV from measured ones on average, but the eight deeper than 0.1 eV were 0.3 off and the worst 1.2."}, "notes": ["Charges from +1 to −1 were calculated, in a supercell of 48 atoms whose images lie 11.1 Å apart. There, at one mean-value k-point, away from Γ, VASP relaxed eleven defect structures with PBEsol, and then, with r²SCAN+rVV10, the best at each charge that the defect held. A relaxation stops, often at its first step in the second functional, once it is predicted to gain under 4 meV more in the first or 8 meV in the second, and that gain is counted. One that runs out of steps may have up to 50 meV left. The size correction (after Kumagai and Oba) uses a static permittivity of 10.1 to 10.2 by axis.", "Only the nearest neighbours are listed, so longer bonds may be left out.", "The remaining notes are on the crystal's structure and ground state.", "The gap in r²SCAN+rVV10 is typically 20 to 30% too narrow, by our tests.", "With spin–orbit coupling a gap in r²SCAN+rVV10 is usually too narrow, so it needn't be nearer the real one than the gap without."], "caution": "Some of these results are doubtful; see the notes after them.", "values": {"host_band_gap_eV": 2.23, "stable_charges": [1, -1], "transition_levels": [{"charges": "+1/-1", "above_valence_band_eV": 1.51, "below_conduction_band_eV": 0.71}]}, "structure": {"cell": {"a": 7.269, "b": 12.589, "c": 7.265, "beta": 109.43}, "sites": [["Zn", "4a", 0, 0.0751, 0], ["Zn", "4a", 0.0044, 0.2396, 0.5187], ["Zn", "4a", 0.0268, 0.4165, 0.0199], ["Te", "4a", 0.3847, 0.0846, 0.1374], ["Te", "4a", 0.3854, 0.253, 0.6371], ["Se", "4a", 0.3853, 0.42, 0.1382]], "relaxed_in": "r²SCAN+rVV10", "starting_structure": "a calculated one from the Alexandria database"}, "ground_state": {"method": "r²SCAN+rVV10", "program": "our DFT code", "energy_above_hull_meV_per_atom": 13, "magnetic_order": "none"}, "notes_on_the_results": {"notes": ["VASP then ran HSE06 on three of the defect's structures and on the perfect cell, with the atoms held. Those are the states that were stable in r²SCAN or might become so, and the hybrid hasn't tested any other charge. The valence-band top is the perfect cell's highest level, moved by r²SCAN's step from its k-point to the true top, and the gap of 2.2 eV is HSE06's by our DFT code. These values leave out spin–orbit coupling, which narrows the ground state's gap by 0.21 eV.", "As the Fermi level rises through the gap, the defect's charge goes from +1 to −1. (+1/−1) lies 1.51 eV above the valence-band top and 0.71 eV below the conduction-band bottom. It takes more than one electron at once (negative U), and there the charge 0 lies 0.42 eV higher.", "Counting from the valence-band top, the study from r²SCAN+rVV10's energies, in the same gap, has (+1/−1) at 1.35 eV.", "At a charge of +1, it has 3 Zn at 2.13 to 2.28 Å, where Se had 4 Zn at 2.47 Å (of which 1 Zn is now 3.86 Å away), and lies 0.7 Å off the site, and one Zn atom has moved 0.7 Å away from the defect's site. At a charge of −1, it has 3 Zn at 2.01 to 2.57 Å, where Se had 4 Zn at 2.47 Å (of which 1 Zn is now 3.14 Å away), and lies 1.1 Å off the site, and one Zn atom has moved 1.1 Å towards the defect's site.", "Not every starting structure settled in the search for a distortion that traps an electron at a charge of +1, so a lower state at a charge of 0 may have been missed."]}, "run_times": {"this_property": ["Our DFT code, r²SCAN single point, 2 runs (12 atoms): 22 s (5×5×5 k-mesh) and 29 s (36 k-points) on 4 vCPUs.", "Our DFT code, r²SCAN single point with band energies, 2 runs (12 atoms, 36 k-points): 11 s (bands at 83 k-points) and 11 s (bands at 19 k-points) on 16 vCPUs (AMD EPYC).", "Our DFT code, r²SCAN single point with band energies (12 atoms, 4×4×4 k-mesh, bands at 4 k-points): 25 s on 4 vCPUs (AMD EPYC).", "Our DFT code, HSE06 single point with band energies (12 atoms, 36 k-points, bands at 2 k-points): 2.5 min on 16 vCPUs (AMD EPYC).", "Our DFT code, r²SCAN DFPT Γ-point phonons, permittivity and Born charges with their ground state (12 atoms, 60 k-points, 5×5×5 k-mesh for the density and further k-points of its own for the field's response): 3.7 min on 16 vCPUs (AMD EPYC).", "pydefect, finite-size charge corrections, 12 runs: 1 to 5 s each on 4 vCPUs (AMD EPYC), summing to 26 s.", "Its runs, timed or not, include those on the perfect crystal, and the semilocal search for the defect's structures."]}}